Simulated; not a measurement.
{"formula": "FeTe", "space_group": "Cmme", "property": "relaxed structure and ground state", "method": {"name": "r²SCAN+D4", "program": "dft", "in_general": "The crystal is relaxed with density functional theory in a plane-wave PAW code, using r²SCAN+D4, with spin. That is r²SCAN, a meta-GGA functional, with the D4 correction for dispersion forces. DFT starts from a learned potential's guess (PET-MAD or PET-OMat) where that lies near the starting structure, and from the starting structure too where the guess goes far. A few collinear magnetic orders are tried wherever a moment survives, and the relaxation keeps the starting symmetry unless such an order lowers it. All this is at 0 K, for perfectly ordered crystals, without zero-point energy, spin–orbit coupling or a Hubbard U. D4 adds an attraction between pairs of atoms, whose strength goes by their elements, their numbers of neighbours and their estimated charges, and a term for triples. For many elements the pairs' strength can change abruptly with the number of neighbours, which put steps of up to 40 meV per atom in the energies of their measured crystals as we scaled the cells. Such steps turned up with Be, Na, Mg, K, Ca, Cr, Mn, Fe, Co, Ni, Rb, Sr, Tc, Ru, Pd, In, Sn, Cs, Ba, Eu, Re, Os, Tl and Pb, though seldom with some of them. Smaller ones, of up to about 7 meV per atom, also turned up with some of the other elements, most often Mo and W.", "caveats": ["Spin–orbit coupling, which is left out, may narrow or close this gap. In our tests on 257 tellurides, pooled over methods from PBE and r²SCAN to hybrids and G₀W₀, it took 0.2 eV off the gap in the median, and up to 0.6.", "Real crystals have extra Fe between the layers, as in Fe₁.₀₅Te. It is left out here."]}, "notes": ["The dispersion term of r²SCAN+D4 can change abruptly with an atom's number of neighbours. As we scaled measured crystals' cells, this put steps of up to 39 meV per atom in the energies of some with Fe. We didn't check this crystal or its elements' references for such a step. One could make its cell and energy wrong."], "values": {"volume_Å3_per_atom": 25.55, "density_g_per_cm3": 5.96, "formation_energy_eV_per_atom": -0.144, "band_gap_eV": 0.5, "least_direct_gap_eV": 0.52, "magnetic_order": "antiferromagnetic", "net_spin_moment_μB_per_formula_unit": 0.0, "largest_atomic_spin_moment_μB": 3.08}, "structure": {"cell": {"a": 5.539, "b": 5.93, "c": 6.224}, "sites": [["Fe", "4a", 0.25, 0, 0], ["Te", "4g", 0, 0.25, 0.2652]], "relaxed_in": "r²SCAN+D4", "starting_structure": "a calculated one from the Materials Project", "before_relaxation": {"space_group": "P4/nmm", "origin_choice": 2, "cell": {"a": 3.656, "c": 6.515}, "sites": [["Fe", "2a", 0.75, 0.25, 0], ["Te", "2c", 0.25, 0.25, 0.2797]]}}, "notes_on_the_results": {"notes": ["Relaxed FeTe: space group Cmme, 4 atoms in the primitive cell, 25.55 Å³ per atom, 5.96 g/cm³", "The crystal began in space group P4/nmm with 4 atoms in the primitive cell, and lost some of that symmetry.", "Neighbours: Fe has 4 Te at 2.62 Å and 4 Fe (2 at 2.77 and 2 at 2.96 Å) [FeTe₄ tetrahedron, angles 102 to 116°]. Te has 4 Fe at 2.62 Å.", "The strongest bonds, judged by their lengths, form layers, and the shortest contact between those is Te–Te at 4.03 Å.", "Formation energy: −0.144 eV per atom, from ferromagnetic bcc Fe (space group Im-3m) and trigonal Te (space group P3_121).", "Magnetism: antiferromagnetic, with no net moment. Spins are parallel out to 2.77 Å, and opposed in all of the Fe–Fe pairs at 2.96 Å and in all at 4.06 Å. The moments within atomic spheres, whose radii are about 0.4 of each atom's shortest bond and so grow with it, are Fe ±3.08 μB.", "This is the lowest state found from 23 collinear starts. On one structure from earlier in the search, far from the final one, rougher runs with fewer k-points give the states these energies in meV per Fe, by the share of Fe–Fe pairs that are opposed: this order (half at 2.87 Å, all at 4.06 Å and all at 6.22 Å), −304; half at 2.87 Å, all at 4.06 Å and none at 6.22 Å, −302; half at 2.87 Å, half at 4.06 Å and all at 6.22 Å, −197; all at 2.87 Å, none at 4.06 Å and none at 6.22 Å, −96; parallel, 0. With each relaxed and with the full k-points, this state lies 206 meV per Fe below parallel spins. The list leaves out further states, from −94 up. In the list, the states at −197 and 0 are metals.", "Band gap (r²SCAN+D4): 0.50 eV, indirect. The least direct gap is 0.52 eV. That is in the zone of the magnetic cell, which is twice as large as the crystal's primitive cell and folds its bands. Spin–orbit coupling, which is left out, may narrow or close this gap. In our tests on 257 tellurides, pooled over methods from PBE and r²SCAN to hybrids and G₀W₀, it took 0.2 eV off the gap in the median, and up to 0.6."]}, "run_times": {"this_calculation": ["r²SCAN+D4 single point, 27 runs: from 3 s (4 atoms, 100 k-points, spin-polarised) to 19 s (8 atoms, 144 k-points, spin-polarised, light settings) on 4 vCPUs (AMD EPYC), summing to 4.7 min.", "r²SCAN+D4 single point, 3 runs (spin-polarised, light settings): from 6 s (8 atoms, 250 k-points) to 8 s (16 atoms, 128 k-points) on 16 vCPUs (AMD EPYC), summing to 22 s.", "r²SCAN+D4 relaxation, 3 runs (4 atoms): from 6 s (392 k-points, 5 steps) to 14 s (432 k-points, spin-polarised, 7 steps) on 4 vCPUs (AMD EPYC), summing to 29 s.", "r²SCAN+D4 relaxation, 15 runs (spin-polarised): from 5 s (8 atoms, 200 k-points, 2 steps) to 52 s (16 atoms, 108 k-points, 10 steps) on 16 vCPUs, summing to 4.8 min.", "r²SCAN+D4 single point, 2 runs (spin-polarised, light settings): 13 s (4 atoms, 288 k-points) and 31 s (8 atoms, 200 k-points) on 4 vCPUs (AMD EPYC).", "r²SCAN+D4 relaxation (8 atoms, 200 k-points, spin-polarised, 12 steps): 2.0 min on 16 vCPUs (AMD EPYC).", "r²SCAN+D4 single point with band energies (8 atoms, 200 k-points, bands at 116 k-points, spin-polarised): 16 s on 16 vCPUs (Intel Xeon).", "r²SCAN+D4 single point with band energies, 2 runs (8 atoms, 200 k-points, spin-polarised): 11 s (bands at 11 k-points) and 12 s (bands at 16 k-points) on 4 vCPUs (AMD EPYC).", "Together these used 2.4 vCPU-hours."]}}